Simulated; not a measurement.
{"formula": "CsKCoI4", "space_group": "P2_1/m", "property": "relaxed structure and formation energy", "method": {"name": "r²SCAN+U+rVV10 (U = 2.3 eV on Co)", "program": "our DFT code", "known_error": "On oxides and halides with a U in our tests, it missed measured formation enthalpies by 0.03 eV per atom and volumes by 2% on average. Its competing phases and elements may have used any of our builds. Put on one zero, their energies agreed within 0.13 meV per atom in nine of ten, but about one magnetic run in fifty ended in another state."}, "notes": ["A learned potential took the relaxation's first steps, and DFT finished it. No distortion of lower symmetry was looked for, except any that an order of spins or orbitals brings, so the crystal may be unstable against one.", "The values with spin–orbit coupling rest on a further run, with no atom moved and the spins started along c. All the others leave it out. In our tests on six compounds, our DFT code and VASP differed by 0.01 eV per atom on average in the coupling's effect on the formation energy.", "The hull is built from a list of measured and predicted phases of these elements, in the same method. Most of those were relaxed by a learned potential and then loosely by DFT, which in a few left the potential's cell as it was.", "The energies of the metals with a U, and of O₂, F₂ and Cl₂, each have a shift that is fitted to measured formation enthalpies.", "A label such as I1 counts that element's sites, in the structure's order.", "The formation energy is relative to bcc Cs, bcc K, Co's fitted energy and solid I₂.", "Our list of phases has no other structure of this formula, so none was compared.", "Its gap is called direct or indirect in the zone of the magnetic cell, which is twice as large as the crystal's primitive cell and folds its bands.", "In our tests on five chlorides and bromides, the gap in r²SCAN with a U was up to 1.5 eV too narrow.", "With spin–orbit coupling a gap in r²SCAN+U+rVV10 is usually too narrow, so it needn't be nearer the real one than the gap without.", "r²SCAN+U+rVV10 can choose the wrong magnetic order, or give one to a crystal that really has none."], "caution": "Some of these results are doubtful; see the notes after them.", "values": {"formation_energy_eV_per_atom": -1.144, "energy_above_hull_meV_per_atom": 0, "band_gap_eV": 2.6, "gap_is_direct": true, "least_direct_gap_eV": 2.6, "density_g_per_cm3": 4.15, "volume_Å3_per_atom": 42.24, "magnetic_order": "antiferromagnetic", "kind_of_order_is_decided_in_this_method": true, "net_moment_μB_per_formula_unit": 0.0, "formation_energy_with_spin_orbit_eV_per_atom": -1.129, "band_gap_with_spin_orbit_eV": 2.4, "dimensions_of_bonding": 3, "is_polar": false, "nearest_neighbours_Å": {"Co–I": 2.6, "K–I": 3.5, "Cs–I": 3.76}, "neighbours": {"Cs": "8 I at 3.76 to 4.13 Å [1 more I at 4.65 Å]", "K": "9 I at 3.50 to 4.26 Å and 2 Co at 3.84 and 4.15 Å", "Co": "4 I at 2.60 Å [CoI₄ tetrahedron, angles 107 to 116°]", "I1": "1 Co at 2.60 Å, 4 K (1 at 3.50, 1 at 4.04 and 2 at 4.26 Å) and 1 Cs at 3.76 Å", "I2": "1 Co at 2.60 Å, 1 K at 3.59 Å and 3 Cs (1 at 3.94 and 2 at 4.13 Å)", "I3": "1 Co at 2.60 Å, 2 K at 3.61 and 3.63 Å and 2 Cs at 3.90 and 3.97 Å"}, "lowest_mixture_of_other_formulas": [{"formula": "K2CoI4", "space_group": "P2_1/m", "share_of_atoms": 0.5, "formation_energy_eV_per_atom": -1.092, "structure_is_from": "the Materials Project"}, {"formula": "Cs2CoI4", "space_group": "P2_1/m", "share_of_atoms": 0.5, "formation_energy_eV_per_atom": -1.188, "structure_is_by_analogy": true}], "energy_above_that_mixture_meV_per_atom": -4}, "structure": {"cell": {"a": 7.295, "b": 8.105, "c": 10.767, "beta": 111.71}, "sites": [["Cs", "2e", 0.2114, 0.25, 0.418], ["K", "2e", 0.2987, 0.25, 0.9593], ["Co", "2e", 0.6868, 0.25, 0.7965], ["I", "2e", 0.888, 0.25, 0.0531], ["I", "2e", 0.8922, 0.25, 0.6441], ["I", "4f", 0.4589, -0.0082, 0.7435]], "relaxed_in": "r²SCAN+U+rVV10 (U = 2.3 eV on Co)", "before_relaxation": {"source": "a calculated one from the Alexandria database", "space_group": "P2_1/m", "cell": {"a": 7.887, "b": 8.271, "c": 10.579, "beta": 109.01}, "sites": [["Cs", "2e", 0.2203, 0.25, 0.4234], ["K", "2e", 0.2774, 0.25, 0.9522], ["Co", "2e", 0.7001, 0.25, 0.8036], ["I", "2e", 0.8863, 0.25, 0.054], ["I", "2e", 0.8961, 0.25, 0.6488], ["I", "4f", 0.4899, 0.0012, 0.7536]]}}, "notes_on_the_results": {"notes": ["Occupations of the d shells' natural orbitals, out of 1 for each spin, with U = 2.3 eV on Co: Co, majority 1.00 × 5 and minority 0.99 × 2, 0.14 × 2, 0.12.", "The electrons with a U may settle in several states, and this is the lowest that a search found in this cell.", "Its band edges weren't searched for again with spin–orbit coupling, so its gap with that may be too wide."]}, "run_times": {"relaxation_and_ground_state": ["The learned potential PET-OMat, first guess at the structure, which DFT may not use (14 atoms): 7 s on 4 vCPUs (AMD EPYC).", "Our DFT code, r²SCAN+U+rVV10 single point, 3 runs (14 atoms): from 19 s (24 k-points, light settings) to 35 s (16 k-points, spin-polarised) on 4 vCPUs (Intel Xeon), summing to 86 s.", "Our DFT code, r²SCAN+U+rVV10 single point, 23 runs (spin-polarised): from 11 s (28 atoms, 12 k-points, light settings) to 42 s (28 atoms, 24 k-points, light settings) on 16 vCPUs (Intel Xeon), summing to 7.5 min.", "Our DFT code, r²SCAN+U+rVV10 search for the lowest filling of the orbitals (14 atoms, 6 k-points, spin-polarised, light settings): 4.0 min on 4 vCPUs (Intel Xeon).", "Our DFT code, r²SCAN+U+rVV10 search for the lowest filling of the orbitals (28 atoms, 3 k-points, spin-polarised, light settings): 36 s on 16 vCPUs (Intel Xeon).", "Our DFT code, r²SCAN+U+rVV10 relaxation, 5 runs (spin-polarised): from 28 s (14 atoms, 24 k-points, 2 steps) to 58 s (28 atoms, 36 k-points, 2 steps) on 16 vCPUs (Intel Xeon), summing to 2.9 min.", "Our DFT code, r²SCAN+U+rVV10 single point with band energies, 3 runs (28 atoms, spin-polarised): from 37 s (9 k-points, bands at 13 k-points) to 2.3 min (36 k-points, bands at 69 k-points) on 16 vCPUs, summing to 4.0 min.", "Our DFT code, r²SCAN+U+rVV10+SOC single point with band energies (28 atoms, 9 k-points, bands at 13 k-points): 3.0 min on 16 vCPUs (Intel Xeon).", "Together these used 5.2 vCPU-hours."]}}